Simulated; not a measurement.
{"formula": "Mn2Fe4Al2C", "space_group": "P4/mmm", "property": "orbital make-up of the electronic states", "method": {"name": "r²SCAN, with Löwdin's projections of the states", "program": "our DFT code", "known_error": "In our tests on 61 crystals, our DFT code and VASP agreed within 0.05 eV on a centre and 1 point on a share nine times in ten, but another choice of orbitals often changes a share by 10 to 60% of itself, and typically moves a centre by 0.1 eV, or by 0.3 for an early metal's d and 0.7 for a metal's p."}, "notes": ["Our DFT code projects the states on free atoms' orbitals, made orthogonal by Löwdin's method, and our own script averages over energy, so counts and shares are approximate.", "A shell's centre is the mean energy of the middle 80% of its filled states, over all its element's atoms, and its marks are the means around their 10% and 90% points. Its count includes its share of the bonds, so a formally empty shell has one too.", "Energies are from the Fermi level, and states are counted down to −12 eV, or −17 for Al 3p and C 2p. A shell may have gaps between its marks, so its centre is a mean and needn't be a level. Weight in a distant band can pull a mark far out, and the centre too.", "Densities of states are of both spins, and are converged to about 5%, except beside narrow peaks and in dips. Those at the Fermi level are averaged over about 0.1 eV, so beside a steep edge they take in its tail.", "The rest of the states lies in shells that aren't named, such as most elements' outer s, or in no orbital, as between the atoms. Most metals' empty p shells aren't projected on, so their neighbours' counts and shares take in part of that weight.", "The remaining notes are on the crystal's structure and ground state.", "r²SCAN puts the magnetic metals Cr, Fe and Co too low in energy beside many of their compounds, so one that has been made can seem unstable, most of all where that element is among its competing phases.", "r²SCAN can give a metal moments that are too large, or that the real one lacks, and can choose the wrong order."], "structure": {"cell": {"a": 3.992, "c": 6.73}, "sites": [["Mn", "2e", 0, 0.5, 0.5], ["Fe", "2f", 0, 0.5, 0], ["Fe", "2g", 0, 0, 0.2162], ["Al", "2h", 0.5, 0.5, 0.2326], ["C", "1b", 0, 0, 0.5]], "relaxed_in": "r²SCAN", "starting_structure": "a calculated one, made by putting other elements into a structure from the Materials Project or the Crystallography Open Database and relaxing it with the learned potential PET-OMat"}, "values": {"filled_shells": {"Mn 3d": {"electrons_per_atom": 5.7, "centre_eV": -2.88, "lower_mark_eV": -5.4, "upper_mark_eV": -0.9}, "Fe 3d": {"electrons_per_atom": 6.7, "centre_eV": -2.82, "lower_mark_eV": -4.9, "upper_mark_eV": -1.0}, "Al 3p": {"electrons_per_atom": 2.6, "centre_eV": -3.78, "lower_mark_eV": -7.0, "upper_mark_eV": -1.2}, "C 2p": {"electrons_per_atom": 3.5, "centre_eV": -5.33, "lower_mark_eV": -7.3, "upper_mark_eV": -2.5}}, "states_at_the_fermi_level_per_eV_per_atom": 0.66, "mean_states_per_eV_per_atom_in_ranges_from_the_fermi_level": {"−1.5 to 0 eV": 0.64, "−0.3 to 0 eV": 0.55, "0 to 0.3 eV": 0.64, "0 to 1.5 eV": 0.66}, "shares_at_the_fermi_level_percent": {"Fe 3d": 45, "Mn 3d": 33, "Al 3p": 7, "C 2p": 5, "the rest": 10}, "states_at_the_fermi_level_per_eV_per_atom_of_its_element": {"Mn 3d": 1.0, "Fe 3d": 0.67, "Al 3p": 0.21, "C 2p": 0.32}}, "ground_state": {"method": "r²SCAN", "program": "our DFT code", "energy_above_hull_meV_per_atom": 41, "magnetic_order": "ferromagnetic"}, "notes_on_the_results": {"notes": ["Within 1.5 eV of the Fermi level the density of states, per eV and atom and averaged over about 0.1 eV, is highest (1.29) at −1.45 eV. Within 1.5 eV of the Fermi level it is lowest (0.40) at −0.50 eV."]}, "run_times": {"this_property": ["Our DFT code, r²SCAN single point with density of states (9 atoms, 486 k-points, 2,890-point k-mesh for the density of states, spin-polarised): 55 s on 16 vCPUs (AMD EPYC)."]}}